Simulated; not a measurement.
{"formula": "AgAuO2", "space_group": "P2_1/c", "property": "point defect", "of": {"defect": "Sr on Ag's site"}, "method": {"name": "r²SCAN supercell at one k-point, searched from several starting structures in PBEsol, corrected for its size, and set against HSE06's band edges", "program": "VASP 6.6.1, with our DFT code for the band edges and the permittivity, and pydefect 0.10.1 for the correction"}, "notes": ["Charges from +1 to −1 were calculated, in a supercell of 64 atoms whose images lie 10.3 Å apart. There, at one mean-value k-point, away from Γ, VASP relaxed ten defect structures with PBEsol, and then, with r²SCAN, the best at each charge that the defect held. A relaxation stops, often at its first step in the second functional, once it is predicted to gain under 4 meV more in the first or 8 meV in the second, and that gain is counted. One that runs out of steps may have up to 50 meV left. The size correction (after Kumagai and Oba) uses a static permittivity of 8.6 to 17.8 by axis.", "Only the nearest neighbours are listed, so longer bonds may be left out.", "The remaining notes are on the crystal's structure and ground state.", "r²SCAN puts Cu's and Ag's filled d levels too high, so such a compound's gap is typically 0.8 to 1.5 eV too narrow, and can close."], "caution": "Some of these results are doubtful; see the notes after them.", "structure": {"cell": {"a": 5.663, "b": 3.852, "c": 5.478, "beta": 104.6}, "sites": [["Ag", "2a", 0, 0, 0], ["Au", "2d", 0.5, 0, 0.5], ["O", "4e", 0.3021, 0.2062, 0.7202]], "relaxed_in": "r²SCAN", "starting_structure": "a calculated one from the Materials Project"}, "values": {"host_band_gap_eV": 1.81, "stable_charges": [1, 0], "transition_levels": [{"charges": "+1/0", "above_valence_band_eV": 1.73, "below_conduction_band_eV": 0.08, "kind": "shallow donor"}], "formation_energy_with_fermi_level_at_valence_band_top_eV": {"+1": 0.8, "0": 2.53}, "formation_energy_with_fermi_level_in_mid_gap_eV": 1.7, "growth_for_these_energies": {"chemical_potentials_from_elements_at_0_K_eV": {"Sr": -7.01, "Ag": -0.05}, "in_equilibrium_with": ["solid AgAu (structure by analogy)", "solid Ag₃O from the Materials Project", "solid SrAu₂O₄ from the Materials Project"]}}, "ground_state": {"method": "r²SCAN", "program": "our DFT code", "energy_above_hull_meV_per_atom": 0, "magnetic_order": "none"}, "notes_on_the_results": {"notes": ["Aligned by the mean electrostatic potential, HSE06's valence-band top lies 0.76 eV below r²SCAN's, and its conduction-band bottom 0.30 eV above r²SCAN's, whose gap is 0.76 eV with the supercell's settings. These values leave out spin–orbit coupling, which widens the ground state's gap by 0.03 eV. Unless it is said below, a deep level stays put while those edges move, so its depth changes by that edge's shift.", "The level (+1/0) is shallow: no deeper state of its electron was found by a search that began in PBEsol, and a hydrogen-like model with a calculated band mass of 0.73 free-electron masses binds it by roughly 0.082 eV.", "At a charge of +1, it has 5 O at 2.36 to 2.75 Å, where Ag had 4 O at 2.15 to 2.69 Å, and lies 0.5 Å off the site.", "By these energies the crystal can't form from O₂ at 1000 K and 1 bar (−1.10 eV for O), so the growth that needs the least of that gas is taken, whether or not it is the best.", "At a charge of −1 the extra electrons spread widely from each of the search's usual starting structures that settled in PBEsol, whose conduction band lies too low. So three distorted starting structures were relaxed again at a k-point where that band lies 0.35 eV higher. None gave a settled structure with those electrons localised in the gap. A DX centre isn't ruled out.", "The remaining notes are on the crystal's structure and ground state.", "Only estimates put some other structures of this formula higher, so one may still be lower. They rest partly on a stored DFT result in VASP's r²SCAN, shifted by a fit to the scale of our DFT code's r²SCAN, and partly on a structure that a learned potential relaxed, and DFT didn't."], "on_the_method": {"known_error": "Twenty donors' levels were 0.15 eV from measured ones on average, but the seven deeper than 0.1 eV were 0.4 off and the worst 1.4; formation energies were 0.5 eV off for Schottky and Frenkel pairs, nearly all in halides, and a like calculation of neutral oxygen vacancies was 0.8 eV off."}}, "run_times": {"this_property": ["Our DFT code, r²SCAN single point (8 atoms, 90 k-points): 6 s on 4 vCPUs (AMD EPYC).", "Our DFT code, HSE06 single point with band energies (8 atoms, 147 k-points, bands at 3 k-points): 68 s on 16 vCPUs (AMD EPYC).", "Our DFT code, r²SCAN single point with band energies (8 atoms, 160 k-points, bands at 4 k-points): 8 s on 4 vCPUs (AMD EPYC).", "Our DFT code, r²SCAN DFPT Γ-point phonons, permittivity and Born charges with their ground state (8 atoms, 210 k-points, further k-points of its own for the field's response): 49 s on 16 vCPUs (AMD EPYC).", "pydefect, finite-size charge corrections, 8 runs: 2 to 3 s each on 4 vCPUs (AMD EPYC), summing to 17 s.", "Its runs, timed or not, include those on the perfect crystal, and any on an element, but not those behind its hull of competing phases."]}}